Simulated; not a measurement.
{"material": "amorphous B₂Hf₂O₇ on InP", "family": "amorphous insulators on silicon, germanium and other cubic channels", "design": {"channel": "InP", "host": "Hf", "guest": "B", "share": 0.5, "nitrogen": 0}, "what": "one periodic stack of amorphous B₂Hf₂O₇ and InP(001), with two interfaces", "formula": "Hf28In48B28O110P40", "method": "A stack is periodic, with two abrupt interfaces on InP(001), and has no native oxide, interlayer, hydrogen or fixed charge. Both of the channel's faces end in In. The insulator has just enough extra anions to take the electrons of the faces' cut bonds. The insulator was melted and quenched between the faces by the learned potential PET-MAD, with every mass set to 25 u, under restraints that keep the channel whole, its back bonds free of anions, the anions apart and the film unpolarised. Then r²SCAN relaxed it for up to about eight steps at one k-point, with the channel's inner planes held, and lined up the two sides by the potentials at their atoms. The insulator's edges are medians over 6 cells of the glass alone, which PET-MAD quenched and r²SCAN relaxed. They are from PBE0 with 1/ε∞ of exact exchange, in one snapshot of PET-MAD's zero-point and 300 K vibrations. The channel's edges are HSE06's at r²SCAN's lattice, with the valence edge raised as spin–orbit coupling raises r²SCAN's. The code is our DFT code, but for the channel's lattice and spin–orbit shift and the glass's ε∞, which are VASP's.", "check_against_measurements": {"summary": "This method failed its check, against internal photoemission from one group on 12 channels and photoemission from seven groups on silicon. Between channels, a change in the insulator's conduction edge over the channel's valence edge was 0.68 eV off (root mean square), where 0.5 was allowed and predicting no change gives 0.70. A change of insulator was 0.69 eV off for electrons, against 0.64, and 0.87 for holes, against 0.92. Without silica, both were about twice as far off as predicting no change. Against internal photoemission, the conduction edges of insulators other than silica lay 0.5 eV too low on silicon, on average, and 0.5 eV too high on germanium. Barriers for holes were 0.7 eV too high on average, and Al₂O₃'s and HfO₂'s on silicon 0.9 to 2.3 eV too high. Nine of the alloy channels weren't compared, SiGe among them. The channel's gap, which the barrier for electrons subtracts, is unchecked, as are the density, the permittivity and the bonds.", "properties": {}}, "caveats": ["The potential feels no long-range field, and it sets where the ions near the interface end up, and so the interface's dipole. Melting eight pairs again in r²SCAN moved their mean barriers by up to 0.7 eV, and the standard errors leave that out.", "A stack has a gap if r²SCAN gives it over 0.3 eV at its one k-point. The others are averaged in, and the mean is unsound if they are the majority.", "By our own rule, a cell is partly crystallised if its cations' strongest Bragg peak is over half a perfect crystal's. Glassy ones have 0.15 to 0.4 of it, and some lie between.", "The hybrid's gaps of these glasses can miss those of real films by about 2 eV either way. Silica's is 9.9 eV against a measured 8.9 (Afanas'ev and Stesmans, 2000)."], "this_stack": {"electron_barrier_ev": 3.406, "hole_barrier_ev": 2.589, "r2scan_gap_at_one_k_point_ev": 1.89}, "mean_of_all_stacks": {"electron_barrier_ev": 3.438, "hole_barrier_ev": 2.556, "percent_with_a_gap": 90.0}, "partly_crystallised": false, "strongest_bragg_peak_of_the_cations": 0.157, "mean_atom_of_the_channel_faces": {"bonds_to_insulator_anions": 2.562, "bonds_to_insulator_cations": 0.188, "bonds_along_the_face": 0.0, "share_with_under_four_bonds": 0.0}, "largest_force_left_ev_angstrom": 0.335, "quench_ps": 13.8, "structure_from_learned_potential": {"lattice_angstrom": [[11.81, 0.0, 0.0], [0.0, 11.81, 0.0], [0.0, 0.0, 32.838]], "sites_fractional": [["In", 0.9759, 0.9745, 0.4655], ["In", 0.2888, 0.2685, 0.4438], ["In", 0.0039, 0.4928, 0.4423], ["In", 0.2263, 0.7481, 0.4432], ["In", 0.5544, 0.0419, 0.4493], ["In", 0.7602, 0.259, 0.447], ["In", 0.5067, 0.513, 0.4396], ["In", 0.7515, 0.734, 0.4451], ["P", 0.134, 0.3655, 0.4036], ["P", 0.3917, 0.1212, 0.4042], ["P", 0.1121, 0.8895, 0.4049], ["P", 0.3715, 0.6378, 0.4025], ["P", 0.6289, 0.3759, 0.4016], ["P", 0.885, 0.1179, 0.4091], ["P", 0.6343, 0.8793, 0.4065], ["P", 0.8773, 0.6187, 0.3997], ["In", 0.9996, 0.2417, 0.3606], ["In", 0.2502, 0.0014, 0.3609], ["In", 0.0029, 0.7546, 0.3593], ["In", 0.2505, 0.5027, 0.3591], ["In", 0.5027, 0.2516, 0.3578], ["In", 0.7576, 0.0049, 0.3607], ["In", 0.5056, 0.7589, 0.3599], ["In", 0.7496, 0.4992, 0.3569], ["P", 0.125, 0.125, 0.3147], ["P", 0.375, 0.375, 0.3147], ["P", 0.125, 0.625, 0.3147], ["P", 0.375, 0.875, 0.3147], ["P", 0.625, 0.125, 0.3147], ["P", 0.875, 0.375, 0.3147], ["P", 0.625, 0.625, 0.3147], ["P", 0.875, 0.875, 0.3147], ["In", 0.0, 0.0, 0.2697], ["In", 0.25, 0.25, 0.2697], ["In", 0.0, 0.5, 0.2697], ["In", 0.25, 0.75, 0.2697], ["In", 0.5, 0.0, 0.2697], ["In", 0.75, 0.25, 0.2697], ["In", 0.5, 0.5, 0.2697], ["In", 0.75, 0.75, 0.2697], ["P", 0.125, 0.375, 0.2248], ["P", 0.375, 0.125, 0.2248], ["P", 0.125, 0.875, 0.2248], ["P", 0.375, 0.625, 0.2248], ["P", 0.625, 0.375, 0.2248], ["P", 0.875, 0.125, 0.2248], ["P", 0.625, 0.875, 0.2248], ["P", 0.875, 0.625, 0.2248], ["In", 0.0, 0.25, 0.1798], ["In", 0.25, 0.0, 0.1798], ["In", 0.0, 0.75, 0.1798], ["In", 0.25, 0.5, 0.1798], ["In", 0.5, 0.25, 0.1798], ["In", 0.75, 0.0, 0.1798], ["In", 0.5, 0.75, 0.1798], ["In", 0.75, 0.5, 0.1798], ["P", 0.125, 0.125, 0.1349], ["P", 0.375, 0.375, 0.1349], ["P", 0.125, 0.625, 0.1349], ["P", 0.375, 0.875, 0.1349], ["P", 0.625, 0.125, 0.1349], ["P", 0.875, 0.375, 0.1349], ["P", 0.625, 0.625, 0.1349], ["P", 0.875, 0.875, 0.1349], ["In", 0.0111, 0.9884, 0.0916], ["In", 0.2545, 0.2463, 0.0905], ["In", 0.0166, 0.4863, 0.0929], ["In", 0.2538, 0.7519, 0.0855], ["In", 0.5023, 0.9944, 0.0873], ["In", 0.7526, 0.2446, 0.0919], ["In", 0.5023, 0.4995, 0.0889], ["In", 0.7481, 0.7526, 0.0905], ["P", 0.1417, 0.3759, 0.0434], ["P", 0.3619, 0.1125, 0.0441], ["P", 0.1156, 0.8668, 0.0403], ["P", 0.3894, 0.6251, 0.0386], ["P", 0.6232, 0.3619, 0.0475], ["P", 0.8811, 0.1153, 0.0521], ["P", 0.6314, 0.8693, 0.0396], ["P", 0.8856, 0.6177, 0.057], ["In", 0.0018, 0.2428, 0.011], ["In", 0.2093, 0.017, 0.9946], ["In", 0.9953, 0.6949, 0.998], ["In", 0.2749, 0.4903, 0.9927], ["In", 0.4871, 0.243, 0.0052], ["In", 0.7717, 0.995, 0.0012], ["In", 0.5433, 0.7152, 0.9914], ["In", 0.7754, 0.4803, 0.0149], ["O", 0.5051, 0.541, 0.7353], ["B", 0.1115, 0.2221, 0.8095], ["O", 0.0338, 0.0449, 0.711], ["O", 0.1154, 0.3869, 0.7408], ["B", 0.0981, 0.8222, 0.8499], ["O", 0.3613, 0.048, 0.7847], ["B", 0.4305, 0.408, 0.5117], ["O", 0.611, 0.1253, 0.6898], ["O", 0.2464, 0.2189, 0.5044], ["O", 0.7447, 0.1296, 0.7743], ["O", 0.3988, 0.3938, 0.4709], ["O", 0.8815, 0.7066, 0.8924], ["Hf", 0.1338, 0.3874, 0.8685], ["Hf", 0.6986, 0.7095, 0.6387], ["O", 0.0359, 0.3023, 0.8245], ["O", 0.2157, 0.7829, 0.6827], ["O", 0.4749, 0.9388, 0.9143], ["O", 0.7431, 0.7919, 0.6925], ["B", 0.6369, 0.1598, 0.9462], ["Hf", 0.642, 0.604, 0.5267], ["O", 0.9421, 0.9463, 0.7639], ["Hf", 0.7638, 0.9654, 0.7736], ["B", 0.8052, 0.1911, 0.8977], ["B", 0.0052, 0.1565, 0.5697], ["B", 0.5143, 0.0051, 0.5376], ["B", 0.8964, 0.3032, 0.7143], ["Hf", 0.9118, 0.4178, 0.9313], ["B", 0.6053, 0.2302, 0.6703], ["O", 0.2926, 0.3958, 0.7059], ["O", 0.3254, 0.1643, 0.5681], ["O", 0.6493, 0.1131, 0.9833], ["Hf", 0.4371, 0.3368, 0.9116], ["Hf", 0.0039, 0.4496, 0.7802], ["Hf", 0.0088, 0.0529, 0.8523], ["O", 0.4795, 0.4955, 0.9064], ["O", 0.1136, 0.1286, 0.8927], ["Hf", 0.3786, 0.2121, 0.8017], ["Hf", 0.7772, 0.0074, 0.563], ["O", 0.8925, 0.0017, 0.9573], ["O", 0.4127, 0.7665, 0.5428], ["B", 0.3729, 0.9295, 0.9343], ["O", 0.447, 0.0083, 0.5734], ["O", 0.9771, 0.601, 0.7598], ["O", 0.0828, 0.202, 0.5423], ["O", 0.6273, 0.5115, 0.8194], ["O", 0.5406, 0.2258, 0.9431], ["O", 0.8785, 0.3695, 0.7431], ["O", 0.2518, 0.976, 0.5576], ["Hf", 0.059, 0.1467, 0.6641], ["O", 0.7615, 0.735, 0.5098], ["B", 0.5863, 0.6052, 0.715], ["O", 0.2219, 0.2584, 0.8095], ["B", 0.8632, 0.8075, 0.5125], ["O", 0.0794, 0.1156, 0.802], ["B", 0.098, 0.9359, 0.6276], ["O", 0.7089, 0.1428, 0.9139], ["O", 0.4437, 0.211, 0.8598], ["O", 0.022, 0.7818, 0.7017], ["O", 0.8384, 0.9278, 0.5107], ["O", 0.2833, 0.3533, 0.8884], ["O", 0.0595, 0.8011, 0.9504], ["O", 0.0529, 0.3015, 0.9208], ["O", 0.8572, 0.6664, 0.6301], ["O", 0.6626, 0.9273, 0.8284], ["O", 0.6407, 0.2437, 0.6307], ["O", 0.1585, 0.2599, 0.6864], ["Hf", 0.445, 0.3778, 0.7255], ["O", 0.4681, 0.0381, 0.5032], ["O", 0.0193, 0.1889, 0.6087], ["Hf", 0.4774, 0.5538, 0.8043], ["B", 0.9425, 0.9979, 0.7264], ["O", 0.1785, 0.007, 0.6449], ["B", 0.0911, 0.1896, 0.9267], ["O", 0.4286, 0.8756, 0.8335], ["O", 0.1552, 0.6588, 0.561], ["O", 0.8761, 0.344, 0.9842], ["O", 0.1576, 0.8069, 0.7527], ["O", 0.5089, 0.4892, 0.5203], ["B", 0.1352, 0.79, 0.7109], ["O", 0.5913, 0.1934, 0.8142], ["O", 0.7661, 0.2951, 0.8134], ["O", 0.6169, 0.9527, 0.735], ["O", 0.541, 0.7137, 0.8409], ["O", 0.3834, 0.3367, 0.5399], ["B", 0.1875, 0.3485, 0.7114], ["O", 0.6482, 0.672, 0.7413], ["O", 0.6724, 0.1395, 0.4755], ["Hf", 0.4683, 0.0462, 0.7281], ["Hf", 0.0585, 0.6775, 0.514], ["O", 0.1363, 0.7243, 0.8748], ["B", 0.3187, 0.2418, 0.5383], ["O", 0.039, 0.5047, 0.9002], ["O", 0.1033, 0.1518, 0.9667], ["O", 0.7924, 0.8653, 0.6003], ["O", 0.1217, 0.8411, 0.6049], ["O", 0.8634, 0.3868, 0.4738], ["O", 0.18, 0.8871, 0.8291], ["O", 0.3775, 0.3579, 0.9702], ["Hf", 0.7389, 0.4258, 0.8502], ["O", 0.1264, 0.6106, 0.462], ["O", 0.3656, 0.9027, 0.7274], ["O", 0.761, 0.49, 0.5266], ["O", 0.8531, 0.9654, 0.8306], ["O", 0.3641, 0.8284, 0.6165], ["O", 0.4347, 0.2118, 0.7432], ["O", 0.6055, 0.74, 0.9273], ["O", 0.8859, 0.5024, 0.8289], ["O", 0.9866, 0.9555, 0.6339], ["Hf", 0.6917, 0.9716, 0.6765], ["Hf", 0.7587, 0.6523, 0.9359], ["Hf", 0.3142, 0.9102, 0.6663], ["O", 0.6085, 0.6049, 0.6745], ["O", 0.6944, 0.1577, 0.5671], ["Hf", 0.9423, 0.7956, 0.6085], ["O", 0.0155, 0.7646, 0.8215], ["O", 0.1523, 0.614, 0.9778], ["O", 0.6098, 0.9396, 0.5459], ["O", 0.8195, 0.3064, 0.8965], ["B", 0.7057, 0.2088, 0.7999], ["O", 0.8325, 0.7781, 0.9687], ["O", 0.0298, 0.8999, 0.8768], ["Hf", 0.9892, 0.62, 0.8563], ["O", 0.9383, 0.7715, 0.5476], ["O", 0.9506, 0.5365, 0.5058], ["Hf", 0.9168, 0.8674, 0.9254], ["O", 0.3176, 0.0225, 0.9469], ["O", 0.106, 0.0884, 0.4805], ["O", 0.5638, 0.3235, 0.6888], ["O", 0.7982, 0.7867, 0.7618], ["O", 0.3045, 0.582, 0.92], ["B", 0.8555, 0.4685, 0.5042], ["O", 0.4107, 0.0462, 0.6728], ["O", 0.5964, 0.8582, 0.6408], ["O", 0.915, 0.2374, 0.6845], ["O", 0.615, 0.6284, 0.467], ["O", 0.6154, 0.6873, 0.5823], ["O", 0.9254, 0.0833, 0.557], ["Hf", 0.9782, 0.7662, 0.7612], ["O", 0.8839, 0.1254, 0.8803], ["B", 0.6884, 0.1608, 0.608], ["O", 0.3987, 0.7229, 0.7892], ["B", 0.4573, 0.7706, 0.821], ["B", 0.7291, 0.7487, 0.7312], ["O", 0.3295, 0.8212, 0.9418], ["O", 0.7363, 0.0642, 0.6263], ["O", 0.6643, 0.5887, 0.9828], ["B", 0.7601, 0.934, 0.8518], ["O", 0.8924, 0.561, 0.9655], ["O", 0.4271, 0.3894, 0.7885], ["Hf", 0.5744, 0.8482, 0.8809], ["Hf", 0.2533, 0.7997, 0.5605], ["B", 0.3332, 0.0481, 0.5659], ["O", 0.1836, 0.8012, 0.5027], ["O", 0.5976, 0.3256, 0.872], ["Hf", 0.5116, 0.8322, 0.5852], ["B", 0.1361, 0.1598, 0.5096], ["O", 0.8319, 0.0007, 0.7104], ["O", 0.3704, 0.5604, 0.8509], ["O", 0.1115, 0.5106, 0.826], ["Hf", 0.2025, 0.7162, 0.9313], ["O", 0.7491, 0.8975, 0.891], ["Hf", 0.299, 0.8811, 0.7865], ["B", 0.3846, 0.5499, 0.8918], ["O", 0.7741, 0.5055, 0.9041], ["O", 0.9381, 0.7886, 0.4763], ["B", 0.554, 0.2414, 0.8501]]}, "structure_after_r2scan": {"lattice_angstrom": [[11.81, 0.0, 0.0], [0.0, 11.81, 0.0], [0.0, 0.0, 32.838]], "sites_fractional": [["In", 0.985, 0.9718, 0.4613], ["In", 0.2836, 0.2597, 0.4449], ["In", 0.0032, 0.4883, 0.444], ["In", 0.2225, 0.7431, 0.4468], ["In", 0.5478, 0.0375, 0.4509], ["In", 0.7621, 0.2477, 0.4492], ["In", 0.5041, 0.5069, 0.4416], ["In", 0.7543, 0.7317, 0.4438], ["P", 0.133, 0.3627, 0.4043], ["P", 0.3898, 0.1179, 0.404], ["P", 0.1141, 0.8829, 0.4048], ["P", 0.3701, 0.6355, 0.4048], ["P", 0.6275, 0.3671, 0.4045], ["P", 0.8851, 0.1156, 0.4082], ["P", 0.6324, 0.8786, 0.4074], ["P", 0.8766, 0.6103, 0.3994], ["In", 0.9979, 0.2426, 0.3602], ["In", 0.2484, 0.999, 0.3603], ["In", 0.9994, 0.75, 0.3594], ["In", 0.2496, 0.5018, 0.3599], ["In", 0.5006, 0.2499, 0.3579], ["In", 0.7549, 0.0039, 0.3604], ["In", 0.5029, 0.7564, 0.3606], ["In", 0.7449, 0.4929, 0.3576], ["P", 0.125, 0.125, 0.3147], ["P", 0.375, 0.375, 0.3147], ["P", 0.125, 0.625, 0.3147], ["P", 0.375, 0.875, 0.3147], ["P", 0.625, 0.125, 0.3147], ["P", 0.875, 0.375, 0.3147], ["P", 0.625, 0.625, 0.3147], ["P", 0.875, 0.875, 0.3147], ["In", 0.0, 0.0, 0.2697], ["In", 0.25, 0.25, 0.2697], ["In", 0.0, 0.5, 0.2697], ["In", 0.25, 0.75, 0.2697], ["In", 0.5, 0.0, 0.2697], ["In", 0.75, 0.25, 0.2697], ["In", 0.5, 0.5, 0.2697], ["In", 0.75, 0.75, 0.2697], ["P", 0.125, 0.375, 0.2248], ["P", 0.375, 0.125, 0.2248], ["P", 0.125, 0.875, 0.2248], ["P", 0.375, 0.625, 0.2248], ["P", 0.625, 0.375, 0.2248], ["P", 0.875, 0.125, 0.2248], ["P", 0.625, 0.875, 0.2248], ["P", 0.875, 0.625, 0.2248], ["In", 0.0, 0.25, 0.1798], ["In", 0.25, 0.0, 0.1798], ["In", 0.0, 0.75, 0.1798], ["In", 0.25, 0.5, 0.1798], ["In", 0.5, 0.25, 0.1798], ["In", 0.75, 0.0, 0.1798], ["In", 0.5, 0.75, 0.1798], ["In", 0.75, 0.5, 0.1798], ["P", 0.125, 0.125, 0.1349], ["P", 0.375, 0.375, 0.1349], ["P", 0.125, 0.625, 0.1349], ["P", 0.375, 0.875, 0.1349], ["P", 0.625, 0.125, 0.1349], ["P", 0.875, 0.375, 0.1349], ["P", 0.625, 0.625, 0.1349], ["P", 0.875, 0.875, 0.1349], ["In", 0.0073, 0.9913, 0.0906], ["In", 0.2511, 0.2485, 0.0905], ["In", 0.0102, 0.4915, 0.093], ["In", 0.2461, 0.7599, 0.0855], ["In", 0.4963, 0.9992, 0.0878], ["In", 0.7465, 0.2505, 0.092], ["In", 0.4982, 0.5028, 0.089], ["In", 0.7444, 0.7572, 0.09], ["P", 0.1281, 0.3742, 0.0439], ["P", 0.3524, 0.1108, 0.0446], ["P", 0.1065, 0.8687, 0.0382], ["P", 0.3784, 0.6301, 0.0406], ["P", 0.6132, 0.3627, 0.0472], ["P", 0.8731, 0.1193, 0.0524], ["P", 0.6219, 0.874, 0.0403], ["P", 0.8797, 0.6206, 0.0559], ["In", 0.9883, 0.244, 0.0082], ["In", 0.1979, 0.0222, 0.9914], ["In", 0.9816, 0.6924, 0.9946], ["In", 0.2554, 0.4963, 0.9983], ["In", 0.4722, 0.2443, 0.005], ["In", 0.7508, 0.0113, 0.0025], ["In", 0.5312, 0.7184, 0.9942], ["In", 0.7642, 0.4835, 0.0152], ["O", 0.458, 0.5442, 0.7326], ["B", 0.0749, 0.2341, 0.8095], ["O", 0.9613, 0.0699, 0.7061], ["O", 0.0687, 0.3839, 0.7388], ["B", 0.0585, 0.832, 0.8492], ["O", 0.3412, 0.0546, 0.7924], ["B", 0.4224, 0.4084, 0.5112], ["O", 0.5581, 0.1384, 0.6977], ["O", 0.2348, 0.2291, 0.5065], ["O", 0.7014, 0.1299, 0.7778], ["O", 0.394, 0.3848, 0.4708], ["O", 0.8516, 0.7089, 0.8918], ["Hf", 0.1086, 0.3954, 0.8659], ["Hf", 0.6585, 0.7074, 0.6385], ["O", 0.9971, 0.3135, 0.8221], ["O", 0.2066, 0.7668, 0.6877], ["O", 0.4491, 0.9459, 0.9163], ["O", 0.6787, 0.7941, 0.6943], ["B", 0.6134, 0.1715, 0.9446], ["Hf", 0.6395, 0.6069, 0.5244], ["O", 0.9022, 0.953, 0.7609], ["Hf", 0.7205, 0.9659, 0.7753], ["B", 0.7781, 0.1936, 0.8948], ["B", 0.9675, 0.1885, 0.5625], ["B", 0.4886, 0.0212, 0.5337], ["B", 0.8469, 0.3284, 0.7113], ["Hf", 0.8878, 0.4191, 0.9291], ["B", 0.5548, 0.235, 0.6736], ["O", 0.2416, 0.3998, 0.7026], ["O", 0.3095, 0.1746, 0.5705], ["O", 0.6271, 0.1263, 0.9824], ["Hf", 0.4074, 0.356, 0.9143], ["Hf", 0.9659, 0.4579, 0.7788], ["Hf", 0.979, 0.0527, 0.848], ["O", 0.4492, 0.5152, 0.912], ["O", 0.0827, 0.127, 0.889], ["Hf", 0.3424, 0.2238, 0.8033], ["Hf", 0.7456, 0.0457, 0.5377], ["O", 0.8657, 0.0105, 0.9567], ["O", 0.3834, 0.776, 0.5375], ["B", 0.3482, 0.9684, 0.9349], ["O", 0.4249, 0.013, 0.5699], ["O", 0.9419, 0.6108, 0.7588], ["O", 0.0698, 0.2107, 0.5429], ["O", 0.6013, 0.5149, 0.8162], ["O", 0.5215, 0.2432, 0.9424], ["O", 0.8304, 0.3888, 0.7423], ["O", 0.2271, 0.989, 0.5589], ["Hf", 0.9922, 0.1668, 0.6584], ["O", 0.7513, 0.7431, 0.5099], ["B", 0.5464, 0.6021, 0.7146], ["O", 0.1863, 0.271, 0.8171], ["B", 0.8592, 0.8098, 0.509], ["O", 0.0494, 0.1281, 0.7991], ["B", 0.0865, 0.9536, 0.6274], ["O", 0.682, 0.1472, 0.9119], ["O", 0.4053, 0.2345, 0.8615], ["O", 0.0072, 0.7895, 0.7018], ["O", 0.8456, 0.9315, 0.5011], ["O", 0.2501, 0.3822, 0.8951], ["O", 0.0296, 0.8036, 0.9486], ["O", 0.027, 0.3027, 0.917], ["O", 0.8193, 0.7236, 0.628], ["O", 0.6239, 0.9304, 0.8318], ["O", 0.5846, 0.2363, 0.6333], ["O", 0.1061, 0.2662, 0.6811], ["Hf", 0.392, 0.3823, 0.7242], ["O", 0.4493, 0.0753, 0.5013], ["O", 0.9644, 0.2164, 0.6023], ["Hf", 0.4551, 0.5626, 0.8], ["B", 0.8831, 0.0086, 0.7242], ["O", 0.1726, 0.0048, 0.6485], ["B", 0.0649, 0.1908, 0.9228], ["O", 0.3807, 0.8711, 0.8401], ["O", 0.143, 0.6643, 0.5621], ["O", 0.8631, 0.3474, 0.9833], ["O", 0.1315, 0.8024, 0.7556], ["O", 0.5005, 0.4929, 0.5167], ["B", 0.1186, 0.7852, 0.7134], ["O", 0.5489, 0.2103, 0.8145], ["O", 0.7316, 0.2975, 0.8146], ["O", 0.5656, 0.9551, 0.7449], ["O", 0.5078, 0.7181, 0.8388], ["O", 0.3734, 0.3456, 0.5416], ["B", 0.1374, 0.3502, 0.7073], ["O", 0.6045, 0.6667, 0.7434], ["O", 0.6834, 0.1174, 0.4815], ["Hf", 0.4301, 0.0519, 0.7338], ["Hf", 0.0451, 0.6743, 0.515], ["O", 0.1067, 0.7371, 0.8723], ["B", 0.3066, 0.2514, 0.5402], ["O", 0.0109, 0.5096, 0.8977], ["O", 0.0821, 0.1543, 0.9628], ["O", 0.7864, 0.9307, 0.58], ["O", 0.0958, 0.8551, 0.6055], ["O", 0.8578, 0.3797, 0.4754], ["O", 0.1313, 0.9116, 0.8281], ["O", 0.3597, 0.3679, 0.9742], ["Hf", 0.7101, 0.4322, 0.8497], ["O", 0.1247, 0.6054, 0.4654], ["O", 0.2977, 0.9405, 0.7298], ["O", 0.7538, 0.4885, 0.5266], ["O", 0.8166, 0.9624, 0.8303], ["O", 0.3469, 0.8295, 0.613], ["O", 0.3727, 0.2159, 0.7418], ["O", 0.5787, 0.7414, 0.9285], ["O", 0.8541, 0.5111, 0.8281], ["O", 0.9787, 0.9963, 0.6293], ["Hf", 0.6211, 0.9721, 0.6782], ["Hf", 0.7342, 0.6541, 0.936], ["Hf", 0.2921, 0.8963, 0.6667], ["O", 0.5759, 0.598, 0.675], ["O", 0.6498, 0.1486, 0.5726], ["Hf", 0.9069, 0.8447, 0.6018], ["O", 0.9798, 0.7736, 0.82], ["O", 0.1498, 0.6218, 0.9715], ["O", 0.5789, 0.9459, 0.535], ["O", 0.7929, 0.3089, 0.895], ["B", 0.6659, 0.2147, 0.8013], ["O", 0.8058, 0.7797, 0.9688], ["O", 0.9907, 0.9035, 0.8771], ["Hf", 0.9601, 0.6275, 0.8549], ["O", 0.9294, 0.7816, 0.5454], ["O", 0.9449, 0.5291, 0.5075], ["Hf", 0.8836, 0.8734, 0.926], ["O", 0.319, 0.0713, 0.9489], ["O", 0.0992, 0.0984, 0.4805], ["O", 0.5162, 0.3336, 0.6898], ["O", 0.7584, 0.7869, 0.7608], ["O", 0.3174, 0.6623, 0.9064], ["B", 0.8489, 0.4629, 0.5049], ["O", 0.4412, 0.9778, 0.6756], ["O", 0.5826, 0.855, 0.6307], ["O", 0.8621, 0.27, 0.6797], ["O", 0.6157, 0.6273, 0.4649], ["O", 0.5922, 0.6872, 0.5785], ["O", 0.8809, 0.1419, 0.5416], ["Hf", 0.9453, 0.7761, 0.7591], ["O", 0.8552, 0.1274, 0.8766], ["B", 0.642, 0.1505, 0.6135], ["O", 0.3629, 0.7362, 0.7881], ["B", 0.4173, 0.7746, 0.8224], ["B", 0.682, 0.7487, 0.7328], ["O", 0.2711, 0.8797, 0.9444], ["O", 0.6887, 0.0667, 0.6372], ["O", 0.6479, 0.5906, 0.9852], ["B", 0.7254, 0.9344, 0.8533], ["O", 0.8725, 0.5631, 0.9638], ["O", 0.3925, 0.3946, 0.7866], ["Hf", 0.5393, 0.8477, 0.8825], ["Hf", 0.2293, 0.8091, 0.5609], ["B", 0.3114, 0.0582, 0.5663], ["O", 0.1583, 0.8102, 0.5028], ["O", 0.565, 0.3427, 0.8724], ["Hf", 0.4913, 0.8363, 0.577], ["B", 0.1249, 0.1693, 0.5103], ["O", 0.7698, 0.9984, 0.7129], ["O", 0.3594, 0.5487, 0.8483], ["O", 0.0798, 0.5185, 0.8232], ["Hf", 0.1833, 0.7412, 0.9281], ["O", 0.7172, 0.8983, 0.8925], ["Hf", 0.2602, 0.8916, 0.7894], ["B", 0.3758, 0.577, 0.8884], ["O", 0.7448, 0.5062, 0.9046], ["O", 0.9284, 0.7706, 0.4741], ["B", 0.5154, 0.2615, 0.8507]]}, "definitions": "The barrier for holes is the channel's valence edge less the insulator's, and that for electrons is the insulator's conduction edge less the channel's. By our own rule, the glass's valence edge passes over one filled level for every 20 anions, which in oxides usually puts it 0.2 to 0.7 eV under the highest, and with nitrogen can put it further. Its conduction edge passes over up to as many empty levels that are spread over fewer than ten atoms.", "run_times": ["r²SCAN and HSE06 on the channel's crystal in our DFT code (8 atoms): 28 s on 16 vCPUs (AMD EPYC).", "melt, quench and vibrations of the glass with PET-MAD, 6 runs (110 atoms): 899 to 1,088 s each on 4 vCPUs (Intel Xeon).", "r²SCAN relaxation of the glass in our DFT code, 6 runs (110 atoms): 247 to 1,365 s each on 16 vCPUs (AMD EPYC, Intel Xeon).", "levels of the glass in our DFT code, once with HSE06 and twice with dielectric-dependent PBE0, 6 runs (110 atoms): 320 to 625 s each on 16 vCPUs (AMD EPYC, Intel Xeon).", "melt and quench of the insulator on the channel with PET-MAD, 10 runs (254 atoms): 606 to 1,537 s each on 16 vCPUs (AMD EPYC, Intel Xeon).", "r²SCAN relaxation of the stack in our DFT code, 10 runs (254 atoms): 384 to 1,019 s each on 16 vCPUs (Intel Xeon)."]}